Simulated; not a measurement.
{"formula": "PrCd3P3", "space_group": "P6_3/mmc", "property": "infrared spectrum", "method": {"name": "r²SCAN, from the harmonic vibrations at Γ and the Born charges", "program": "our DFT code", "known_error": "In our tests of r²SCAN on 200 measured infrared and Raman lines of 41 crystals, half of the frequencies were within 1.6% and nine in ten within 7%, soft ones worst, but no intensity was compared with a measurement; none of those tests used our PAW files with 4f in the core."}, "notes": ["By symmetry, the optical modes are 2A1g + 2E1g + 4E2g, seen in Raman spectra alone; 4A2u + 4E1u, seen in infrared spectra alone; and 4B1g + 3B2u + 3E2u, seen in neither.", "Only a few kinds of bond are examined in naming a mode's motion, so it may also stretch others.", "The lines are at their harmonic, transverse frequencies. Stability away from Γ wasn't calculated. Intensities are areas, averaged over directions and for a mole of the formula as it's written. A relative one has the largest as 100, and is null where symmetry forbids the line. Brackets give the direction of the field that is absorbed. Only the main shares of the kinetic energy are given.", "The remaining notes are on the crystal's structure and ground state.", "Pr is calculated as trivalent, with its 4f electrons held in the core, so their moment and levels are left out. Its PAW file is pslibrary's, regenerated with an added f projector that was set by agreement with VASP."], "caution": "Some of these results are doubtful; see the notes after them.", "values": {"infrared_active_lines": 8, "strongest_line_cm-1": 208, "its_intensity_km_per_mol": 2856, "total_intensity_km_per_mol": 4672, "highest_polar_longitudinal_frequency_cm-1": 321, "lines": [{"frequency_cm-1": 11, "symmetry": "E2g", "relative_intensity": null, "raman_active": true, "kinetic_energy": "Cd 77%, P 23%"}, {"frequency_cm-1": 12, "symmetry": "E1u (⊥ c)", "relative_intensity": 0, "raman_active": false, "kinetic_energy": "Cd 73%, P 21%"}, {"frequency_cm-1": 26, "symmetry": "E2u", "relative_intensity": null, "raman_active": false, "kinetic_energy": "Cd 51%, Pr 36%"}, {"frequency_cm-1": 39, "symmetry": "A2u (∥ c)", "relative_intensity": 2, "raman_active": false, "kinetic_energy": "Cd 88%"}, {"frequency_cm-1": 41, "symmetry": "B1g", "relative_intensity": null, "raman_active": false, "kinetic_energy": "Cd 100%"}, {"frequency_cm-1": 58, "symmetry": "E2g", "relative_intensity": null, "raman_active": true, "kinetic_energy": "Cd 94%"}, {"frequency_cm-1": 64, "symmetry": "E1g", "relative_intensity": null, "raman_active": true, "kinetic_energy": "Cd 94%"}, {"frequency_cm-1": 71, "symmetry": "B2u", "relative_intensity": null, "raman_active": false, "kinetic_energy": "Pr 60%, Cd 24%, P 17%"}, {"frequency_cm-1": 77, "symmetry": "B1g", "relative_intensity": null, "raman_active": false, "kinetic_energy": "Cd 86%"}, {"frequency_cm-1": 83, "symmetry": "E1u (⊥ c)", "relative_intensity": 2, "raman_active": false, "kinetic_energy": "Pr 64%, Cd 36%"}, {"frequency_cm-1": 84, "symmetry": "E2u", "relative_intensity": null, "raman_active": false, "kinetic_energy": "Pr 59%, Cd 41%"}, {"frequency_cm-1": 121, "symmetry": "A2u (∥ c)", "relative_intensity": 0, "raman_active": false, "kinetic_energy": "Pr 51%, Cd 39%"}, {"frequency_cm-1": 127, "symmetry": "A1g", "relative_intensity": null, "raman_active": true, "kinetic_energy": "Cd 96%"}, {"frequency_cm-1": 144, "symmetry": "B2u", "relative_intensity": null, "raman_active": false, "kinetic_energy": "Cd 74%, Pr 26%"}, {"frequency_cm-1": 184, "symmetry": "A2u (∥ c)", "relative_intensity": 42, "raman_active": false, "kinetic_energy": "P 75%, Pr 18%"}, {"frequency_cm-1": 208, "symmetry": "E1u (⊥ c)", "relative_intensity": 100, "raman_active": false, "kinetic_energy": "P 86%", "motion": "stretches Cd–P"}, {"frequency_cm-1": 208, "symmetry": "E2u", "relative_intensity": null, "raman_active": false, "kinetic_energy": "P 87%", "motion": "stretches Cd–P"}, {"frequency_cm-1": 244, "symmetry": "E2g", "relative_intensity": null, "raman_active": true, "kinetic_energy": "P 94%", "motion": "stretches Cd–P"}, {"frequency_cm-1": 244, "symmetry": "E1g", "relative_intensity": null, "raman_active": true, "kinetic_energy": "P 94%", "motion": "stretches Cd–P"}, {"frequency_cm-1": 247, "symmetry": "B1g", "relative_intensity": null, "raman_active": false, "kinetic_energy": "P 96%"}, {"frequency_cm-1": 247, "symmetry": "A1g", "relative_intensity": null, "raman_active": true, "kinetic_energy": "P 96%"}, {"frequency_cm-1": 250, "symmetry": "B2u", "relative_intensity": null, "raman_active": false, "kinetic_energy": "P 83%"}, {"frequency_cm-1": 299, "symmetry": "A2u (∥ c)", "relative_intensity": 5, "raman_active": false, "kinetic_energy": "P 91%", "motion": "stretches Cd–P"}, {"frequency_cm-1": 304, "symmetry": "E1u (⊥ c)", "relative_intensity": 13, "raman_active": false, "kinetic_energy": "P 77%, Cd 23%", "motion": "stretches Cd–P"}, {"frequency_cm-1": 304, "symmetry": "E2g", "relative_intensity": null, "raman_active": true, "kinetic_energy": "P 77%, Cd 23%", "motion": "stretches Cd–P"}, {"frequency_cm-1": 311, "symmetry": "B1g", "relative_intensity": null, "raman_active": false, "kinetic_energy": "P 89%", "motion": "stretches Cd–P"}]}, "structure": {"cell": {"a": 4.294, "c": 21.169}, "sites": [["Pr", "2a", 0, 0, 0], ["Cd", "2c", "1/3", "2/3", 0.25], ["Cd", "4f", "1/3", "2/3", 0.6274], ["P", "2d", "1/3", "2/3", 0.75], ["P", "4f", "1/3", "2/3", 0.0792]], "relaxed_in": "r²SCAN", "starting_structure": "a measured one from the Crystallography Open Database"}, "ground_state": {"method": "r²SCAN", "program": "our DFT code", "energy_above_hull_meV_per_atom": 0, "magnetic_order_without_4f_moments": "none"}, "notes_on_the_results": {"notes": ["The Born charges, as means over directions and each element's atoms, are 4.28 for Pr, 2.19 for Cd and −3.62 for P. A line's dipole needn't follow from the mean Born charges, since their principal values run from 3.32 to 4.77 for Pr, from 1.32 to 2.91 for Cd and from −4.36 to −2.33 for P.", "The lowest vibration at Γ, at 11 cm⁻¹, is too near zero to tell whether the crystal would distort.", "The remaining notes are on the crystal's structure and ground state.", "At its size, the gap in r²SCAN is typically 20 to 40% too narrow, by our tests, and can be under half the real one."]}, "run_times": {"this_property": ["Our DFT code, r²SCAN DFPT Γ-point phonons, permittivity and Born charges with their ground state (14 atoms, 98 k-points, 784-point k-mesh for the field's response in a reduced basis): 8.0 min on 16 vCPUs (AMD EPYC).", "Our DFT code, r²SCAN DFPT Γ-point phonons with their ground state (14 atoms, 432 k-points): 12 min on 16 vCPUs (AMD EPYC).", "Together these used 5.3 vCPU-hours."]}}